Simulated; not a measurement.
{"formula": "Ba2BiVO6", "space_group": "Cmc2_1", "property": "effective masses", "method": {"name": "r²SCAN without spin–orbit coupling or phonons, as the bare bands' conductivity masses, averaged over each edge's carriers at 300 K", "program": "The DFT code and BoltzTraP2 26.3.1"}, "notes": ["A carrier's mass is the harmonic mean over directions.", "The distance to the next band is the least at one k-point, among the states within 0.1 eV of the edge.", "Spin–orbit coupling on its heavy atoms can change the masses markedly.", "Coordinates of k are in the reciprocal axes of the conventional cell.", "The remaining notes are on the crystal's structure and ground state.", "With spin–orbit coupling a gap in r²SCAN is usually too narrow, so it needn't be nearer the real one than the gap without."], "caution": "Some of these results are doubtful; see the notes after them.", "structure": {"cell": {"a": 10.047, "b": 12.803, "c": 5.86}, "sites": [["Ba", "8b", 0.1977, 0.1117, 0], ["Bi", "4a", 0, 0.4232, 0.0227], ["V", "4a", 0, 0.1873, 0.4527], ["O", "4a", 0, 0.0619, 0.3465], ["O", "4a", 0, 0.191, 0.7442], ["O", "8b", 0.1338, 0.4944, 0.762], ["O", "8b", 0.139, 0.2454, 0.3405]], "relaxed_in": "r²SCAN", "starting_structure": "a calculated one from the Open Quantum Materials Database"}, "values": {"electron_mass_mₑ": 1.4, "electron_masses_by_direction_mₑ": {"along c": 0.73, "along a": 1.6, "along b": 5.8}, "electron_density_of_states_mass_mₑ": 2.5, "effective_density_of_conduction_states_at_300_K_per_cm3": 1e+20, "conduction_bottom_at": "near k = (0.67, 0, 0)", "distance_to_the_next_conduction_band_eV": 0.15, "hole_mass_mₑ": 5.0, "hole_masses_by_direction_mₑ": {"along c": 1.9, "along b": 22, "along a": 33}, "hole_density_of_states_mass_mₑ": 6.9, "effective_density_of_valence_states_at_300_K_per_cm3": 4.5e+20, "valence_top_at": "zone-boundary point k = (0, 1, 0)", "distance_to_the_next_valence_band_eV": 0.57}, "ground_state": {"method": "r²SCAN", "program": "dft", "energy_above_hull_meV_per_atom": 44, "magnetic_order": "none"}, "notes_on_the_results": {"notes": ["The valence band comes within 0.02 eV of its top at a point near k = (0.67, 0, 0) too.", "The remaining notes are on the crystal's structure and ground state.", "Without spin–orbit coupling, a wide gap in r²SCAN of an oxide of Bi is typically within about 10% of the measured edge of absorption."], "on_the_method": {"known_error": "We have no test on bands as narrow as its holes', whose masses depend strongly on the functional, and whose real carriers often hop as small polarons."}}, "run_times": {"this_property": ["r²SCAN single point with band energies, 5 runs (20 atoms, 32 k-points): from 14 s (bands at 33 k-points) to 2.4 min (bands at 320 k-points) on 16 vCPUs, summing to 6.1 min.", "r²SCAN single point with band energies (20 atoms, 32 k-points, bands at 1 k-point): 29 s on 4 vCPUs (Intel Xeon).", "BoltzTraP2, band interpolation and Boltzmann transport (20 atoms, 6 bands, 310 irreducible k-points): 5 s on 4 vCPUs (AMD EPYC).", "Together these used 1.7 vCPU-hours."]}}